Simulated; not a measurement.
{"formula": "SrPd5Sb2", "space_group": "Immm", "property": "orbital make-up of the electronic states", "method": {"name": "r²SCAN, with Löwdin's projections of the states", "program": "our DFT code", "known_error": "In our tests on 61 crystals, our DFT code and VASP agreed within 0.05 eV on a centre and 1 point on a share nine times in ten, but another choice of orbitals often changes a share by 10 to 60% of itself, and typically moves a centre by 0.1 eV, or by 0.3 for an early metal's d and 0.7 for a metal's p."}, "notes": ["Our DFT code projects the states on free atoms' orbitals, made orthogonal by Löwdin's method, and our own script averages over energy, so counts and shares are approximate.", "A shell's centre is the mean energy of the middle 80% of its filled states, over all its element's atoms, and its marks are the means around their 10% and 90% points. Its count includes its share of the bonds, so a formally empty shell has one too.", "Energies are from the Fermi level, and states are counted down to −12 eV, or −17 for Sb 5s and Sb 5p. A shell may have gaps between its marks, so its centre is a mean and needn't be a level. Weight in a distant band can pull a mark far out, and the centre too.", "Densities of states are of both spins, and are converged to about 5%, except beside narrow peaks and in dips. Those at the Fermi level are averaged over about 0.1 eV, so beside a steep edge they take in its tail.", "The rest of the states lies in shells that aren't named, such as most elements' outer s, or in no orbital, as between the atoms. Most metals' empty p shells aren't projected on, so their neighbours' counts and shares take in part of that weight.", "The empty d shell of Sr is projected on for the shares, and not for the counts.", "The d shell of Sr is wide enough to take in part of the neighbours' states, so its weight at the Fermi level can be too high.", "These states are calculated without spin–orbit coupling, which would split Sb 5p."], "structure": {"cell": {"a": 4.182, "b": 7.343, "c": 10.516}, "sites": [["Sr", "2a", 0, 0, 0], ["Pd", "2d", 0.5, 0, 0.5], ["Pd", "8l", 0, 0.1885, 0.3611], ["Sb", "4j", 0.5, 0, 0.2548]], "relaxed_in": "r²SCAN", "starting_structure": "a calculated one from the Alexandria database"}, "values": {"filled_shells": {"Pd 4d": {"electrons_per_atom": 9.4, "centre_eV": -2.93, "lower_mark_eV": -4.7, "upper_mark_eV": -1.4}, "Sb 5s": {"electrons_per_atom": 1.6, "centre_eV": -10.15, "lower_mark_eV": -11.1, "upper_mark_eV": -3.8}, "Sb 5p": {"electrons_per_atom": 3.5, "centre_eV": -3.91, "lower_mark_eV": -5.7, "upper_mark_eV": -0.5}}, "states_at_the_fermi_level_per_eV_per_atom": 0.53, "mean_states_per_eV_per_atom_in_ranges_from_the_fermi_level": {"−1.5 to 0 eV": 0.59, "−0.3 to 0 eV": 0.59, "0 to 0.3 eV": 0.48, "0 to 1.5 eV": 0.4}, "shares_at_the_fermi_level_percent": {"Pd 4d": 46, "Sb 5p": 31, "Sr 4d": 9, "Sb 5s": 2, "the rest": 13}, "states_at_the_fermi_level_per_eV_per_atom_of_its_element": {"Sr 4d": 0.37, "Pd 4d": 0.38, "Sb 5s": 0.042, "Sb 5p": 0.64}}, "ground_state": {"method": "r²SCAN", "program": "our DFT code", "energy_above_hull_meV_per_atom": 67, "magnetic_order": "none"}, "notes_on_the_results": {"notes": ["Within 1.5 eV of the Fermi level the density of states, per eV and atom and averaged over about 0.1 eV, is highest (1.24) at the lower end of that range. Within 1.5 eV of the Fermi level it is lowest (0.31) at the upper end of that range."]}, "run_times": {"this_property": ["Our DFT code, r²SCAN single point with density of states, 2 runs (8 atoms, 10×10×10 k-mesh, 18×18×18 k-mesh for the density of states): 52 to 56 s each on 16 vCPUs (AMD EPYC).", "Of these, the runs added for the analysis of the shells (methods run: r²SCAN) used 15 vCPU-minutes.", "Of these, the runs added for the analysis of the Fermi level (methods run: r²SCAN) used 14 vCPU-minutes.", "A calculation may also rest on runs that weren't added for it."]}}